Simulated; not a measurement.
{"formula": "Hf3Cu8", "space_group": "Pnma", "property": "Bader charges", "method": {"name": "r²SCAN, with Bader's analysis of the density", "program": "our DFT code", "known_error": "In our tests on over 100 crystals, our DFT code's and VASP's mean charges of an element differed by 0.01 e in the median, and by about 0.3 e at most, in perchlorates, where our DFT code's match a calculation with all the electrons."}, "notes": ["Sites are numbered by element in the order of the structure's list, and are given only where an element's atoms differ by 0.05 e or more.", "A Bader charge is not an oxidation state: in a salt it's usually smaller, and in an alloy it also counts how the atoms share the space.", "Our own script averages the atoms' charges, and gives any maximum of the density on a bond between two like atoms of a non-metal or metalloid to those atoms.", "Electrons between the atoms, as in an electride, count as an atom's unless the density has a maximum there.", "The values leave out spin–orbit coupling."], "values": {"mean_charges_e": {"Hf": 1.54, "Cu": -0.58}, "charges_of_unlike_sites_e": {"Hf1": 1.65, "Hf2": 1.49, "Cu1": -0.34, "Cu2": -0.52, "Cu3": -1.08, "Cu4": -0.57, "Cu5": -0.5, "Cu6": -0.55}, "mean_basin_volumes_Å3": {"Hf": 14.1, "Cu": 14.0}}, "structure": {"cell": {"a": 7.751, "b": 8.074, "c": 9.871}, "sites": [["Hf", "4c", 0.0402, 0.25, 0.048], ["Hf", "8d", 0.0627, 0.5536, 0.6409], ["Cu", "4c", 0.1305, 0.25, 0.7655], ["Cu", "4c", 0.1766, 0.25, 0.5171], ["Cu", "4c", 0.2164, 0.25, 0.2747], ["Cu", "4c", 0.3836, 0.25, 0.9027], ["Cu", "8d", 0.1211, 0.5784, 0.1601], ["Cu", "8d", 0.199, 0.5001, 0.9074]], "relaxed_in": "r²SCAN", "starting_structure": "a measured one from the Crystallography Open Database"}, "ground_state": {"method": "r²SCAN", "program": "our DFT code", "energy_above_hull_meV_per_atom": 1, "magnetic_order": "none"}, "run_times": {"this_property": ["Our DFT code, r²SCAN single point with Bader charges (44 atoms, 150 k-points): 4.7 min on 16 vCPUs (Intel Xeon)."]}}